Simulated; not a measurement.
{"formula": "YSc3O6", "space_group": "P2_1/m", "property": "vacancy", "of": {"defect": "O vacancy", "site": ["O", "2e", 0.465, 0.25, 0.102], "charge": 0}, "method": {"name": "r²SCAN supercell, relaxed in a fixed cell", "program": "dft", "known_error": "In 25 pure metals the vacancy's energy was 0.3 eV from the measured one on average and up to 1.1 eV off, and O's in twelve oxides 0.8 eV and up to 1.9; no alloy or metallic compound was checked, and of magnetic compounds only two oxides, whose O vacancies were 0.3 and 0.9 eV too high."}, "notes": ["It is in a supercell of 80 atoms that repeats every 10.2 Å.", "In the compound the chemical potential of O is at most its element's, and wherever it is lower, the vacancy costs less by as much.", "Only the neutral defect was calculated, though in a crystal with a gap a charged one may cost less.", "An element's sites are numbered in the order in which the structure lists them.", "The remaining notes are on the crystal's structure and ground state.", "The gap in r²SCAN is typically 20 to 30% too narrow, by our tests."], "structure": {"cell": {"a": 8.65, "b": 3.183, "c": 8.791, "beta": 108.04}, "sites": [["Y", "2e", 0.0567, 0.25, 0.1948], ["Sc", "2e", 0.1676, 0.25, 0.5907], ["Sc", "2e", 0.4519, 0.25, 0.3308], ["Sc", "2e", 0.677, 0.25, 0.0091], ["O", "2e", 0.1179, 0.25, 0.9559], ["O", "2e", 0.3975, 0.25, 0.5584], ["O", "2e", 0.465, 0.25, 0.102], ["O", "2e", 0.7219, 0.25, 0.7703], ["O", "2e", 0.7949, 0.25, 0.2573], ["O", "2e", 0.9243, 0.25, 0.5924]], "relaxed_in": "r²SCAN", "starting_structure": "a calculated one from the Alexandria database"}, "values": {"formation_energy_with_its_atom_put_in_its_element_eV": 6.65, "the_same_with_no_atom_moved_eV": 6.79, "element_as": "O₂ molecules", "change_of_net_moment_muB": 0.0}, "ground_state": {"method": "r²SCAN", "program": "dft", "energy_above_hull_meV_per_atom": 42, "magnetic_order": "none"}, "notes_on_the_results": {"notes": ["Of the sites that DFT relaxed, the cheapest is O3.", "Relaxing moves the nearest atoms: 4 Sc by between 0.13 Å inwards and 0.06 Å outwards. The only distance that shortens by 0.4 Å or more, to under 3.6 Å, is O–Sc, from 3.23 to 2.47 Å.", "The crystal's gap in r²SCAN is 3.19 eV, and the vacancy leaves 2.0 electrons in levels about 0.3 eV under the conduction band. In so small a cell, the vacancy's energy can lie 0.5 eV from a lone one's.", "A learned potential (PET-OMat) gave DFT its first guesses, and found no other low minimum by pushing the atoms around this vacancy. From the undistorted crystal, DFT reached the same energy. Also relaxed: O1, 0.20 eV higher (its largest move is O's 0.04 Å and its highest filled level lies about 2.8 eV above the valence band); O5, 0.24 eV higher (its largest move is Sc's 0.07 Å and its highest filled level lies about 2.8 eV above the valence band); O4, 0.31 eV higher (its largest move is Sc's 0.08 Å and its highest filled level lies about 2.8 eV above the valence band); O6, 0.40 eV higher. A further site was relaxed only with that potential, which puts O2 higher, though it can misrank them."]}, "run_times": {"this_property": ["The learned potential PET-OMat, relaxations of a supercell with a vacancy (79 atoms, 6 defect positions): 53 s on 16 vCPUs (Intel Xeon).", "r²SCAN relaxation in a fixed cell, 7 runs (8 k-points): from 31 s (80 atoms, 5 steps) to 54 s (79 atoms, 10 steps) on 16 vCPUs (AMD EPYC), summing to 5.3 min.", "r²SCAN single point, 18 runs (79 atoms): from 19 s (8 k-points) to 66 s (8 k-points, spin-polarised) on 16 vCPUs (AMD EPYC), summing to 12 min.", "r²SCAN single point, 2 runs (20 atoms): 12 s (32 k-points) and 19 s (96 k-points) on 4 vCPUs (AMD EPYC).", "Together these used 4.9 vCPU-hours.", "Its runs, timed or not, include those on the perfect crystal, but not any shared ones behind its element's energy."]}}